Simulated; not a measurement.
{"formula": "Tl2Zr2SnSe6", "space_group": "C2/m", "property": "spin–orbit splittings at the band edges", "method": {"name": "r²SCAN with spin–orbit coupling", "program": "dft", "known_error": "In our tests on 11 semiconductors with no atom heavier than tellurium, r²SCAN's split-off energies were typically 5% under the measured ones (in Carrier and Wei, arXiv:cond-mat/0403409), while its gaps are usually too narrow, and its spin splittings have had only one test against measurement (Sakano et al., arXiv:1205.3005)."}, "notes": ["The bands, and so the gap, were made self-consistent with spin–orbit coupling, with no atom moved.", "The crystal has an inversion, which with time reversal keeps every level twofold, so no band's spins are split.", "Coordinates of k are in the reciprocal axes of the conventional cell.", "The remaining notes are on the crystal's structure and ground state.", "Without spin–orbit coupling, a narrow gap in r²SCAN+rVV10 of a compound of Sb, Te, Hg or Tl can be too wide as well as too narrow."], "structure": {"cell": {"a": 6.955, "b": 11.986, "c": 7.866, "beta": 105.72}, "sites": [["Tl", "4g", 0, 0.1583, 0], ["Zr", "4h", 0, 0.3334, 0.5], ["Sn", "2c", 0, 0, 0.5], ["Se", "4i", 0.2996, 0, 0.2965], ["Se", "8j", 0.2423, 0.1782, 0.7034]], "relaxed_in": "r²SCAN+rVV10", "starting_structure": "a calculated one from the Alexandria database"}, "values": {"r²SCAN_gap_without_the_coupling_eV": 1.15, "r²SCAN_gap_with_the_coupling_eV": 1.11, "valence_top_at": "near k = (0.23, 0, 0.4)", "conduction_bottom_at": "near k = (0.29, 0.99, 0.18)", "valence_spin_splitting_meV": 0, "valence_spin_splitting_coefficient_α_eV_Å": 0, "conduction_spin_splitting_meV": 0, "conduction_spin_splitting_coefficient_α_eV_Å": 0}, "ground_state": {"method": "r²SCAN+rVV10", "program": "dft", "energy_above_hull_meV_per_atom": 7, "magnetic_order": "none"}, "notes_on_the_results": {"notes": ["Without the coupling, neither edge is a threefold level that lies clear of the other bands, so no split-off energy is given."]}, "run_times": {"this_property": ["r²SCAN single point, 2 runs (11 atoms): 12 s (30 k-points) and 32 s (144 k-points) on 4 vCPUs (Intel Xeon).", "r²SCAN single point with band energies, 3 runs (11 atoms, 30 k-points): from 5 s (bands at 60 k-points) to 14 s (bands at 78 k-points) on 16 vCPUs, summing to 24 s.", "r²SCAN single point with band energies (11 atoms, 30 k-points, bands at 27 k-points): 15 s on 4 vCPUs (Intel Xeon).", "r²SCAN+SOC single point with band energies (11 atoms, 30 k-points, with a search for the band edges over many further k-points): 36 s on 16 vCPUs (Intel Xeon).", "Together these used 20 vCPU-minutes."]}}